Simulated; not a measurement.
{"formula": "Ba3InGa", "space_group": "C2/m", "property": "electric field gradients and quadrupole couplings", "method": {"name": "r²SCAN", "program": "dft", "known_error": "These runs use the DFT code's usual PAW data, as the ground state did."}, "notes": ["The gradients are for atoms at rest. Vzz is the tensor's principal value of largest size. A coupling is the size of eQVzz/h, for the isotope's tabulated quadrupole moment Q (Stone, IAEA, INDC(NDS)-0833, 2021). A site's number counts its element's sites in the structure's order.", "Spin–orbit coupling is left out, which can move the gradients at and beside In. In our tests it moved some heavy elements' by next to nothing, and Bi's in Bi₂Se₃ by over half.", "The gradients are those of the magnetic state, whose order, uneven filling of the orbitals or slight distortion can give a site a gradient or an asymmetry that the structure's symmetry forbids. Where it makes a site's atoms differ, the largest is given. An NQR line leaves out the hyperfine field of that order, which would split it."], "caution": "Some of these results are doubtful; see the notes after them.", "values": {"sites": {"Ba1": {"Vzz_1e21_V_per_m2": -4.44, "asymmetry": 0.33, "isotope": "137Ba", "quadrupole_coupling_size_MHz": 25.4, "highest_NQR_line_MHz": 12.9}, "Ba2": {"Vzz_1e21_V_per_m2": 4.44, "asymmetry": 0.9, "isotope": "137Ba", "quadrupole_coupling_size_MHz": 25.4, "highest_NQR_line_MHz": 14.3}, "Ba3": {"Vzz_1e21_V_per_m2": 8.42, "asymmetry": 0.27, "isotope": "137Ba", "quadrupole_coupling_size_MHz": 48.0, "highest_NQR_line_MHz": 24.3}, "In": {"Vzz_1e21_V_per_m2": -13.2, "asymmetry": 0.43, "isotope": "115In", "quadrupole_coupling_size_MHz": 246, "highest_NQR_line_MHz": 40.4}, "Ga": {"Vzz_1e21_V_per_m2": -1.02, "asymmetry": 0.74, "Vzz_axis": "at 59° to its shortest bond (to Ga)", "isotope": "69Ga", "quadrupole_coupling_size_MHz": 4.23, "highest_NQR_line_MHz": 2.3}}}, "structure": {"cell": {"a": 18.644, "b": 4.601, "c": 10.051, "beta": 90.17}, "sites": [["Ba", "4i", 0.0564, 0, 0.3155], ["Ba", "4i", 0.2337, 0, 0.6936], ["Ba", "4i", 0.3959, 0, 0.0534], ["In", "4i", 0.4118, 0, 0.4199], ["Ga", "4i", 0.221, 0, 0.0574]], "relaxed_in": "r²SCAN", "starting_structure": "a calculated one from the Alexandria database"}, "ground_state": {"method": "r²SCAN", "program": "dft", "energy_above_hull_meV_per_atom": 72, "magnetic_order": "ferromagnetic", "kind_of_order_is_decided_in_this_method": false}, "notes_on_the_results": {"notes": ["At Ba1, Ba2, Ba3 and In, a coarser mesh of k-points may change the gradient by up to a quarter, or by 0.04 × 10²¹ V/m² where it is small.", "Where the asymmetry is near 1, Vzz's sign and axis say little.", "The remaining notes are on the crystal's structure and ground state.", "The magnetic order is undecided, since no order with opposed spins was tried. DFT often gives a metal weak moments that the real one lacks, so this one's may not be real."]}, "run_times": {"this_property": ["r²SCAN single point with electric field gradients (10 atoms, 864 k-points, spin-polarised): 4.7 min on 16 vCPUs (Intel Xeon).", "r²SCAN single point with electric field gradients on a coarser k-mesh as a check (10 atoms, 540 k-points, spin-polarised): 2.9 min on 16 vCPUs (Intel Xeon).", "Together these used 2.0 vCPU-hours."]}}